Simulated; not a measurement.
{"series": "Cu adatoms on faces of Co", "what_changes": "the face", "about": "These values are gathered from the members' own records, and the series may have further members that aren't given here. A pair of members is compared in the methods that have both. The methods disagree on it if two put it in opposite orders, each by more than any stated margin, and it's otherwise too close to tell if one is within that margin. Signs are counted likewise. A percentage is null where the mean size is within the margin. Agreement between methods doesn't show that they're right.", "quantities": [{"quantity": "barrier for hopping, in the easiest direction, in eV", "methods_and_checks": ["Plane-wave PAW in the DFT code. Sites and paths were searched on a learned potential that was corrected to each member's first method, and were converged in every semilocal one, while any hybrid's values are single points. A barrier for hopping is the highest saddle on the lowest route that was found from the adatom's lowest site to a copy of it, less that site's energy. On flat faces, mostly of metals, r²SCAN+rVV10's barriers have a median error of 26% against 87 measurements, which misses our mark of 20%."], "members": [{"member": "Co(0001)", "RPBE": 0.06, "r²SCAN+rVV10": 0.064}, {"member": "Co(10-10)", "RPBE": 0.108, "r²SCAN+rVV10": 0.056}, {"member": "fcc Co(100)", "RPBE": 0.389, "r²SCAN+rVV10": 0.443}, {"member": "fcc Co(111)", "RPBE": 0.063, "r²SCAN+rVV10": 0.058}], "agreement": {"margin": 0.02, "r²SCAN+rVV10 against RPBE": {"on_each_member's_sign": {"agree": 4, "disagree": 0}, "on_each_pair's_order": {"agree": 3, "disagree": 0, "too_close_to_tell": 3}, "mean_difference": 0.00025, "mean_absolute_difference_as_percent_of_the_mean_size": 18.5, "mean_absolute_difference_in_changes_between_members_as_percent_of_their_mean_size": 31.7}}}, {"quantity": "adsorption energy, in eV", "methods_and_checks": ["Plane-wave PAW in the DFT code. Sites and paths were searched on a learned potential that was corrected to each member's first method, and were converged in every semilocal one, while any hybrid's values are single points. An adsorption energy is from the clean slab and the free atom, and is negative where the atom binds. Against 26 measured adsorption energies of metal atoms, nearly all on metals, r²SCAN+rVV10's median error is 26% (0.53 eV; always guessing the measured median gives 15%), and it binds too strongly in 21. That misses our mark of 10%."], "members": [{"member": "Co(0001)", "RPBE": -2.517, "r²SCAN+rVV10": -3.377}, {"member": "Co(10-10)", "RPBE": -2.822, "r²SCAN+rVV10": -3.657}, {"member": "fcc Co(100)", "RPBE": -2.673, "r²SCAN+rVV10": -3.336}, {"member": "fcc Co(111)", "RPBE": -2.553, "r²SCAN+rVV10": -3.438}], "agreement": {"margin": 0.02, "r²SCAN+rVV10 against RPBE": {"on_each_member's_sign": {"agree": 4, "disagree": 0}, "on_each_pair's_order": {"agree": 4, "disagree": 2}, "mean_difference": -0.811, "mean_absolute_difference_as_percent_of_the_mean_size": 30.7, "mean_absolute_difference_in_changes_between_members_as_percent_of_their_mean_size": 66.8}}}]}